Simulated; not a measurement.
{"formula": "SrCa2PuSe4", "space_group": "P2/m", "property": "plasma frequency and Fermi velocity", "method": {"name": "r²SCAN+rVV10", "program": "The DFT code and BoltzTraP2 26.3.1", "known_error": "In our tests on 28 metals, its plasma frequencies missed the measured ones by 13% in the median and were mostly too high, most of all in the magnets Fe and FeSn, at 1.7 and 2.6 times the measured."}, "notes": ["BoltzTraP2 interpolated the bands from 275 irreducible k-points. The sums over the Fermi surface are at 300 K, without spin–orbit coupling. The plasma frequency is Drude's, unscreened. All electrons are taken to have one mean free path λ, which isn't calculated. Correlations that make electrons heavier are left out.", "In reality an actinide's 5f bands are much changed by spin–orbit coupling and by correlation, which are left out, so these figures are only a rough guide wherever those bands reach the Fermi level.", "These are the figures of the magnetic order that is given, and can change much with that order.", "The remaining notes are on the crystal's structure and ground state.", "A partly filled 5f shell has several states in r²SCAN, and a calculation can end in one that is up to 0.1 eV per atom above the lowest, with another gap and another ranking of the magnetic orders. In our tests, r²SCAN's volumes for metals with moments on plutonium ran from 6% too small to 10% too large.", "The ground state's moments on plutonium are the spins alone, without the orbital moments that spin–orbit coupling brings. The real moments on plutonium, and their order, may be quite different, and in many such metals they vanish.", "DFT can miss strong correlation in the 5f bands of plutonium, so the real states at the Fermi level may be quite different.", "r²SCAN+rVV10 can give a metal moments that are too large, or that the real one lacks, and can choose the wrong order."], "caution": "The crystal's structure or ground state is in some doubt; see the notes after the results.", "values": {"plasma_frequency_eV": 1.54, "rms_fermi_velocity_1e5_m_per_s": 3.23, "resistivity_times_mean_free_path_1e-16_ohm_m2": 76.1, "lowest_plasma_frequency_eV": 1.4, "highest_plasma_frequency_eV": 1.61, "resistivity_times_mean_free_path_along_best_axis_1e-16_ohm_m2": 67.6, "resistivity_times_mean_free_path_along_worst_axis_1e-16_ohm_m2": 92.0, "spin_polarisation_of_current_percent": 52}, "structure": {"cell": {"a": 7.359, "b": 4.226, "c": 7.372, "beta": 109.41}, "sites": [["Sr", "1a", 0, 0, 0], ["Ca", "1e", 0.5, 0.5, 0], ["Ca", "1g", 0.5, 0, 0.5], ["Pu", "1f", 0, 0.5, 0.5], ["Se", "2m", 0.2564, 0, 0.7476], ["Se", "2n", 0.2606, 0.5, 0.2579]], "relaxed_in": "r²SCAN+rVV10", "starting_structure": "a calculated one from the Alexandria database"}, "ground_state": {"method": "r²SCAN+rVV10", "program": "dft", "energy_above_hull_meV_per_atom": 46, "magnetic_order": "ferromagnetic"}, "notes_on_the_results": {"notes": ["The plasma frequency is 1.61 eV at 12° from the normal to the ab plane, 1.59 at 12° from a and 1.40 along b, with a root mean square of 1.54.", "The resistivity times λ is 67.6 × 10⁻¹⁶ Ω m² along [101], 72.7 along b and 92.0 along [10−1], with a harmonic mean of 76.1.", "The mean plasma frequency is 1.34 eV for the majority spin and 0.76 eV for the minority spin, which add in squares. In these sums the two spins have 0.19 and 0.04 states per eV and atom, with root-mean-square velocities of 3.09 and 3.85 × 10⁵ m/s. With one relaxation time, the current's spin polarisation is 52%, in favour of the majority spin.", "The remaining notes are on the crystal's structure and ground state.", "Spin–orbit coupling takes the ground state's density of states at the Fermi level from 0.26 to 0.55 per eV per atom. So large a change may come from a sharp peak, and is then unreliable."]}, "run_times": {"this_property": ["r²SCAN+rVV10 single point with band energies, 3 runs (8 atoms, 384 k-points, spin-polarised): from 86 s (bands at 320 k-points) to 1.9 min (bands at 100 k-points) on 16 vCPUs (Intel Xeon), summing to 4.9 min.", "BoltzTraP2, band interpolation and Boltzmann transport, 2 runs (8 atoms, 9 bands): 5 s (275 irreducible k-points) and 6 s (100 irreducible k-points) on 4 vCPUs (AMD EPYC).", "Together these used 79 vCPU-minutes."]}}